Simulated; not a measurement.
{"series": "on α-cristobalite SiO₂(101) with 4.9 single silanols per nm²: first YCp₃ binds at O–H and loses Cp as CpH; then H₂O replaces the grafted group's Cp with OH, releasing CpH (twice); and in this step M(NMe₂)₄ binds at the grafted group's O–H and loses NMe₂ as HNMe₂", "what_changes": "the central atom M", "about": "These values are gathered from the members' own records, and the series may have further members that aren't given here. A pair of members is compared in the methods that have both. The methods disagree on it if two put it in opposite orders, each by more than any stated margin, and it's otherwise too close to tell if one is within that margin. Signs are counted likewise. A percentage is null where the mean size is within the margin. Agreement between methods doesn't show that they're right.", "quantities": [{"quantity": "the largest rise on the whole way from the reactants to the products, any desorption included, in eV", "methods_and_checks": ["Plane-wave PAW DFT on slabs in VASP 6.6.1, with no zero-point terms. A learned potential proposed the structures, r²SCAN+rVV10 converged them, and any other method is a single point on those. This sort of step missed our check against measurements. Against 4 measured apparent activation energies, of silanes with silica's OH and of water with Al–CH₃, with zero-point terms added, r²SCAN+rVV10 was off by 0.27 eV on average (31% of their mean size), and too low in 2. On the same structures the error was 0.26 eV (30%) in HSE06-D3(BJ), 0.28 eV (33%) in rev-vdW-DF2, 0.48 eV (56%) in RPBE. Of 5 differences over 0.3 eV between those cases, r²SCAN+rVV10 had the right sign in 3, and was off by 0.45 eV (55%) on average. One reference was measured in supercritical CO₂, and one is our slope through two measured rates. No barrier of a metal precursor, or on a nitride, was checked. As a rough test of energies, one molecule's ligand exchanges in r²SCAN+rVV10 released this share of a whole cycle's measured heat, which includes the film's condensation: 72% for Al₂O₃. These checks, and any counts of repeated searches, are from calculations in our DFT code, another code. On our DFT code's structures for 81 cases, VASP's barriers and energies differed from that code's by a mean 0.016 eV in r²SCAN+rVV10 (1.4% of their mean size), by 0.009 eV or less in HSE06-D3(BJ) and RPBE (under 1%), and by 0.031 eV in rev-vdW-DF2 (3%). In the 38 quickest of 64 cases that were repeated whole, r²SCAN+rVV10's values differed by a median 0.013 eV (1%). But three of those searches ended with another path or site, and had values up to fourfold, or 1.5 eV, apart. RPBE has no dispersion term, so can put a state that dispersion binds, as it does a large adsorbed molecule, far too high. The methods' agreement is therefore also counted without it."], "members": [{"member": "Sn", "note": "Its own record lists a doubt. A ligand on its prepared surface had gained or lost an atom. Its largest rise ends at a product far above its lowest. In such a lowest product the bridging O usually keeps an H, and the graft can gain a further bond to the surface, which the value includes.", "r²SCAN+rVV10": 1.12, "HSE06-D3(BJ)": 0.98, "rev-vdW-DF2": 0.98, "RPBE": 0.36}, {"member": "Zr", "note": "Its own record lists a doubt. A ligand on its prepared surface had gained or lost an atom. Its largest rise ends at a product far above its lowest. In such a lowest product the bridging O usually keeps an H, and the graft can gain a further bond to the surface, which the value includes.", "r²SCAN+rVV10": 0.98, "HSE06-D3(BJ)": 0.9, "rev-vdW-DF2": 0.87, "RPBE": 0.47}], "agreement": {"margin": 0.03, "all methods but RPBE": {"on_each_member's_sign": {"agree": 2, "disagree": 0}, "on_each_pair's_order": {"agree": 1, "disagree": 0}}, "all methods": {"on_each_member's_sign": {"agree": 2, "disagree": 0}, "on_each_pair's_order": {"agree": 0, "disagree": 1}}, "HSE06-D3(BJ) against r²SCAN+rVV10": {"on_each_member's_sign": {"agree": 2, "disagree": 0}, "on_each_pair's_order": {"agree": 1, "disagree": 0}, "mean_difference": -0.11, "mean_absolute_difference_as_percent_of_the_mean_size": 10.5, "mean_absolute_difference_in_changes_between_members_as_percent_of_their_mean_size": 42.9}, "rev-vdW-DF2 against r²SCAN+rVV10": {"on_each_member's_sign": {"agree": 2, "disagree": 0}, "on_each_pair's_order": {"agree": 1, "disagree": 0}, "mean_difference": -0.125, "mean_absolute_difference_as_percent_of_the_mean_size": 11.9, "mean_absolute_difference_in_changes_between_members_as_percent_of_their_mean_size": 21.4}, "RPBE against r²SCAN+rVV10": {"on_each_member's_sign": {"agree": 2, "disagree": 0}, "on_each_pair's_order": {"agree": 0, "disagree": 1}, "mean_difference": -0.635, "mean_absolute_difference_as_percent_of_the_mean_size": 60.5, "mean_absolute_difference_in_changes_between_members_as_percent_of_their_mean_size": 178.6}}}, {"quantity": "the adsorption energy, in eV", "methods_and_checks": ["Plane-wave PAW DFT on slabs in VASP 6.6.1, with no zero-point terms. A learned potential proposed the structures, r²SCAN+rVV10 converged them, and any other method is a single point on those. This sort of step missed our check against measurements. Against 4 measured apparent activation energies, of silanes with silica's OH and of water with Al–CH₃, with zero-point terms added, r²SCAN+rVV10 was off by 0.27 eV on average (31% of their mean size), and too low in 2. On the same structures the error was 0.26 eV (30%) in HSE06-D3(BJ), 0.28 eV (33%) in rev-vdW-DF2, 0.48 eV (56%) in RPBE. Of 5 differences over 0.3 eV between those cases, r²SCAN+rVV10 had the right sign in 3, and was off by 0.45 eV (55%) on average. One reference was measured in supercritical CO₂, and one is our slope through two measured rates. No barrier of a metal precursor, or on a nitride, was checked. As a rough test of energies, one molecule's ligand exchanges in r²SCAN+rVV10 released this share of a whole cycle's measured heat, which includes the film's condensation: 72% for Al₂O₃. These checks, and any counts of repeated searches, are from calculations in our DFT code, another code. On our DFT code's structures for 81 cases, VASP's barriers and energies differed from that code's by a mean 0.016 eV in r²SCAN+rVV10 (1.4% of their mean size), by 0.009 eV or less in HSE06-D3(BJ) and RPBE (under 1%), and by 0.031 eV in rev-vdW-DF2 (3%). In the 38 quickest of 64 cases that were repeated whole, r²SCAN+rVV10's values differed by a median 0.013 eV (1%). But three of those searches ended with another path or site, and had values up to fourfold, or 1.5 eV, apart. RPBE has no dispersion term, so can put a state that dispersion binds, as it does a large adsorbed molecule, far too high. The methods' agreement is therefore also counted without it."], "members": [{"member": "Sn", "note": "Its own record lists a doubt. A ligand on its prepared surface had gained or lost an atom. Its largest rise ends at a product far above its lowest. In such a lowest product the bridging O usually keeps an H, and the graft can gain a further bond to the surface, which the value includes.", "r²SCAN+rVV10": -1.95, "HSE06-D3(BJ)": -1.72, "rev-vdW-DF2": -1.72, "RPBE": -0.05}, {"member": "Zr", "note": "Its own record lists a doubt. A ligand on its prepared surface had gained or lost an atom. Its largest rise ends at a product far above its lowest. In such a lowest product the bridging O usually keeps an H, and the graft can gain a further bond to the surface, which the value includes.", "r²SCAN+rVV10": -2.04, "HSE06-D3(BJ)": -1.89, "rev-vdW-DF2": -1.78, "RPBE": -0.32}], "agreement": {"margin": 0.03, "all methods but RPBE": {"on_each_member's_sign": {"agree": 2, "disagree": 0}, "on_each_pair's_order": {"agree": 1, "disagree": 0}}, "all methods": {"on_each_member's_sign": {"agree": 2, "disagree": 0}, "on_each_pair's_order": {"agree": 1, "disagree": 0}}, "HSE06-D3(BJ) against r²SCAN+rVV10": {"on_each_member's_sign": {"agree": 2, "disagree": 0}, "on_each_pair's_order": {"agree": 1, "disagree": 0}, "mean_difference": 0.19, "mean_absolute_difference_as_percent_of_the_mean_size": 9.5, "mean_absolute_difference_in_changes_between_members_as_percent_of_their_mean_size": 88.9}, "rev-vdW-DF2 against r²SCAN+rVV10": {"on_each_member's_sign": {"agree": 2, "disagree": 0}, "on_each_pair's_order": {"agree": 1, "disagree": 0}, "mean_difference": 0.245, "mean_absolute_difference_as_percent_of_the_mean_size": 12.3, "mean_absolute_difference_in_changes_between_members_as_percent_of_their_mean_size": 33.3}, "RPBE against r²SCAN+rVV10": {"on_each_member's_sign": {"agree": 2, "disagree": 0}, "on_each_pair's_order": {"agree": 1, "disagree": 0}, "mean_difference": 1.81, "mean_absolute_difference_as_percent_of_the_mean_size": 90.7, "mean_absolute_difference_in_changes_between_members_as_percent_of_their_mean_size": 200.0}}}, {"quantity": "the reaction energy, in eV", "methods_and_checks": ["Plane-wave PAW DFT on slabs in VASP 6.6.1, with no zero-point terms. A learned potential proposed the structures, r²SCAN+rVV10 converged them, and any other method is a single point on those. This sort of step missed our check against measurements. Against 4 measured apparent activation energies, of silanes with silica's OH and of water with Al–CH₃, with zero-point terms added, r²SCAN+rVV10 was off by 0.27 eV on average (31% of their mean size), and too low in 2. On the same structures the error was 0.26 eV (30%) in HSE06-D3(BJ), 0.28 eV (33%) in rev-vdW-DF2, 0.48 eV (56%) in RPBE. Of 5 differences over 0.3 eV between those cases, r²SCAN+rVV10 had the right sign in 3, and was off by 0.45 eV (55%) on average. One reference was measured in supercritical CO₂, and one is our slope through two measured rates. No barrier of a metal precursor, or on a nitride, was checked. As a rough test of energies, one molecule's ligand exchanges in r²SCAN+rVV10 released this share of a whole cycle's measured heat, which includes the film's condensation: 72% for Al₂O₃. These checks, and any counts of repeated searches, are from calculations in our DFT code, another code. On our DFT code's structures for 81 cases, VASP's barriers and energies differed from that code's by a mean 0.016 eV in r²SCAN+rVV10 (1.4% of their mean size), by 0.009 eV or less in HSE06-D3(BJ) and RPBE (under 1%), and by 0.031 eV in rev-vdW-DF2 (3%). In the 38 quickest of 64 cases that were repeated whole, r²SCAN+rVV10's values differed by a median 0.013 eV (1%). But three of those searches ended with another path or site, and had values up to fourfold, or 1.5 eV, apart. RPBE has no dispersion term, so can put a state that dispersion binds, as it does a large adsorbed molecule, far too high. The methods' agreement is therefore also counted without it."], "members": [{"member": "Sn", "note": "Its own record lists a doubt. A ligand on its prepared surface had gained or lost an atom. Its largest rise ends at a product far above its lowest. In such a lowest product the bridging O usually keeps an H, and the graft can gain a further bond to the surface, which the value includes.", "r²SCAN+rVV10": -2.22, "HSE06-D3(BJ)": -2.05, "rev-vdW-DF2": -1.97, "RPBE": -0.63}, {"member": "Zr", "note": "Its own record lists a doubt. A ligand on its prepared surface had gained or lost an atom. Its largest rise ends at a product far above its lowest. In such a lowest product the bridging O usually keeps an H, and the graft can gain a further bond to the surface, which the value includes.", "r²SCAN+rVV10": -2.65, "HSE06-D3(BJ)": -2.65, "rev-vdW-DF2": -2.42, "RPBE": -1.28}], "agreement": {"margin": 0.03, "all methods but RPBE": {"on_each_member's_sign": {"agree": 2, "disagree": 0}, "on_each_pair's_order": {"agree": 1, "disagree": 0}}, "all methods": {"on_each_member's_sign": {"agree": 2, "disagree": 0}, "on_each_pair's_order": {"agree": 1, "disagree": 0}}, "HSE06-D3(BJ) against r²SCAN+rVV10": {"on_each_member's_sign": {"agree": 2, "disagree": 0}, "on_each_pair's_order": {"agree": 1, "disagree": 0}, "mean_difference": 0.085, "mean_absolute_difference_as_percent_of_the_mean_size": 3.5, "mean_absolute_difference_in_changes_between_members_as_percent_of_their_mean_size": 39.5}, "rev-vdW-DF2 against r²SCAN+rVV10": {"on_each_member's_sign": {"agree": 2, "disagree": 0}, "on_each_pair's_order": {"agree": 1, "disagree": 0}, "mean_difference": 0.24, "mean_absolute_difference_as_percent_of_the_mean_size": 9.9, "mean_absolute_difference_in_changes_between_members_as_percent_of_their_mean_size": 4.7}, "RPBE against r²SCAN+rVV10": {"on_each_member's_sign": {"agree": 2, "disagree": 0}, "on_each_pair's_order": {"agree": 1, "disagree": 0}, "mean_difference": 1.48, "mean_absolute_difference_as_percent_of_the_mean_size": 60.8, "mean_absolute_difference_in_changes_between_members_as_percent_of_their_mean_size": 51.2}}}]}